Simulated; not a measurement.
{"formula": "CuHg2BS4", "space_group": "I-4", "property": "point defect", "of": {"defect": "S on Hg's site", "site": ["Hg", "2c", 0, 0.5, 0.25]}, "method": {"name": "HSE06 supercell at one k-point, with the atoms held where r²SCAN left them after a search in PBEsol, and corrected for its size", "program": "VASP 6.6.1, with our DFT code for the band gap and the permittivities, and pydefect 0.10.1 for the correction"}, "notes": ["VASP then ran HSE06 on one of the defect's structures and on the perfect cell, with the atoms held. Those are the states that were stable in r²SCAN or might become so, and the hybrid hasn't tested any other charge. The valence-band top is the perfect cell's highest level, moved by r²SCAN's step from its k-point to the true top, and the gap of 1.3 eV is HSE06's by our DFT code. These values leave out spin–orbit coupling, which hardly changes the ground state's gap.", "Only the nearest neighbours are listed, so longer bonds may be left out.", "The remaining notes are on the crystal's structure and ground state.", "r²SCAN puts Cu's and Ag's filled d levels too high, so such a compound's gap is typically 0.6 to 1.1 eV too narrow, and can close."], "caution": "Some of these results are doubtful; see the notes after them.", "values": {"host_band_gap_eV": 1.25, "stable_charges": [0], "further_charges_may_be_stable": true, "transition_levels": []}, "structure": {"cell": {"a": 5.493, "c": 10.195}, "sites": [["Cu", "2a", 0, 0, 0], ["Hg", "2b", 0, 0, 0.5], ["Hg", "2c", 0, 0.5, 0.25], ["B", "2d", 0, 0.5, 0.75], ["S", "8g", 0.1786, 0.2794, 0.8638]], "relaxed_in": "r²SCAN", "starting_structure": "a calculated one from the Alexandria database"}, "ground_state": {"method": "r²SCAN", "program": "our DFT code", "energy_above_hull_meV_per_atom": 34, "magnetic_order": "none"}, "notes_on_the_results": {"notes": ["Charges from +4 to 0 were calculated, in a supercell of 48 atoms whose images lie 10.1 Å apart. There, at one mean-value k-point, away from Γ, VASP relaxed 16 defect structures with PBEsol, and then, with r²SCAN, the best at each charge that the defect held. A relaxation stops, often at its first step in the second functional, once it is predicted to gain under 4 meV more in the first or 8 meV in the second, and that gain is counted. One that runs out of steps may have up to 50 meV left. The size correction (after Kumagai and Oba) uses a static permittivity of 17.2 to 19.8 by axis, from our DFT code's perturbation theory with r²SCAN. That functional gives this crystal a direct gap of only 0.44 eV, so the permittivity is a rough one, from a coarse k-mesh that avoids the points of high symmetry. Of two sites it is on the one that is lowest at a charge of +4, by 0.31 eV in PBEsol. Its other charges were started only there, and on another site its levels may differ.", "The defect seems to be neutral at every Fermi level, with no level found in the gap. No positive state was found to be stable in the gap. No negative state was found to be stable in the gap.", "Counting from the valence-band top, the study from r²SCAN's energies, in the same gap, has no level in the gap.", "At a charge of 0, it has 2 S at 2.07 to 2.20 Å, where Hg had 4 S at 2.61 Å (of which 2 S are now 3.00 to 3.19 Å away), and lies 0.7 Å off the site.", "No run was made at a negative charge, since the search stops where PBEsol shows no level of the defect's own for more electrons, so such a state isn't ruled out.", "The study in r²SCAN has these doubts, which the hybrid hasn't tested. A separate search, for the crystal's doping limits, found this defect lower, with a formation energy at the valence-band top of 1.16 eV at a charge of +2, though perhaps on another site. So a stable charge or a level may be missing or wrong here."], "on_the_method": {"known_error": "This sort of defect wasn't checked systematically, but donors' levels deeper than 0.1 eV were 0.3 eV from measured ones on average, and anion vacancies' 0.5 eV."}}, "run_times": {"this_property": ["Our DFT code, HSE06 single point with band energies (8 atoms, 5×5×5 k-mesh, bands at 2 k-points): 1.9 min on 16 vCPUs (Intel Xeon).", "Our DFT code, r²SCAN single point with band energies (8 atoms, 128 k-points, bands at 4 k-points): 4 s on 4 vCPUs (AMD EPYC 9R45).", "Our DFT code, r²SCAN DFPT permittivity and Born charges with their ground state (8 atoms, 4×4×4 k-mesh): 3.5 min on 4 vCPUs (AMD EPYC 9R14).", "Our DFT code, r²SCAN DFPT Γ-point phonons with their ground state (8 atoms, 4×4×4 k-mesh): 15 min on 4 vCPUs (AMD EPYC 9R45).", "pydefect, finite-size charge corrections, 11 runs: 2 s each on 4 vCPUs, summing to 22 s.", "Its runs, timed or not, include those on the perfect crystal, and the semilocal search for the defect's structures."]}}